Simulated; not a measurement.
{"formula": "Au3Zn13", "space_group": "Amm2", "property": "optical response and colour of a metal", "method": {"name": "r²SCAN", "program": "dft", "known_error": "In our tests on 21 metals, its reflectance near 633 nm missed the measured one by 4 percentage points in the median, but by 19 to 28 in copper, TiN and AuAl₂, and in an earlier test by 38 in VN."}, "notes": ["The spectrum is that of independent particles, without local fields or spin–orbit coupling. The free electrons' damping isn't calculated, but taken as 0.1 eV. The transitions between bands are smeared by 0.1 eV, and their lifetimes, which would smooth peaks and dips, are left out.", "A reflectance is a flat surface's at normal incidence, and the colour is that of its mirror reflection in daylight. They and ε are means over polarisations. The film is free-standing and has that mean ε, and the sunlight is AM1.5G. The sphere is far smaller than the wavelength, and a value for a range is a mean over photon energy.", "The lowest plasmon is taken as the first energy at which ε₁ rises through zero with an ε₂ under 2, or under 5 if that zero is sharp. The strongest peak of energy loss can lie far higher. Over 8 eV ε₁ often grazes zero, so the plasmon can be many eV wide, and another zero could have counted. Its energy hasn't been tested against measurement."], "structure": {"cell": {"a": 7.741, "b": 7.753, "c": 7.876}, "sites": [["Au", "2a", 0, 0, 0], ["Au", "4c", 0.2577, 0, 0.2795], ["Zn", "2a", 0, 0, 0.5228], ["Zn", "2b", 0.5, 0, 0.0192], ["Zn", "2b", 0.5, 0, 0.5294], ["Zn", "4c", 0.2531, 0, 0.7675], ["Zn", "4d", 0, 0.2457, 0.2616], ["Zn", "4e", 0.5, 0.2433, 0.7749], ["Zn", "8f", 0.2529, 0.2489, 0.024]], "relaxed_in": "r²SCAN", "starting_structure": "a calculated one from the Alexandria database"}, "values": {"unscreened_plasma_energy_of_free_electrons_eV": 7.21, "least_unscreened_plasma_energy_over_polarisations_eV": 7.05, "polarisation_of_plasmon_and_onset": "none, as they are those of the mean ε", "lowest_plasmon_eV": 11.34, "interband_onset_eV": null, "reflectance_percent": {"450 nm": 81, "550 nm": 85, "633 nm": 87, "650 nm": 87}, "permittivity_at_633_nm": {"ε1": -32, "ε2": 15}, "interband_ε2": {"0.5 eV": 220, "0.75 eV": 116, "1 eV": 61, "1.25 eV": 39, "1.5 eV": 27, "2 eV": 14, "3 eV": 6.9, "5 eV": 3.1}, "plasmonic_quality_−ε1/ε2_at_633_nm": 2.2, "colour_CIELAB": {"L*": 94, "a*": -1, "b*": 3, "C*": 3}, "sunlight_absorbed_by_an_opaque_piece_percent": 14, "daylight_through_a_10_nm_film_percent": 19, "width_of_hyperbolic_range_eV": 0.0, "absorption_of_a_small_sphere_in_water_um2_per_um3": {"400 to 700 nm": 8.8, "700 to 1350 nm": 1.1}, "mean_interband_ε2_from_800_to_2500_nm": 81}, "ground_state": {"method": "r²SCAN", "program": "dft", "energy_above_hull_meV_per_atom": 60, "magnetic_order": "none"}, "notes_on_the_results": {"notes": ["The free electrons' plasma energy is 7.21 eV (7.4 along a, 7.2 along b and 7.1 along c). With the transitions between bands, the lowest plasmon lies at 11.34 eV, where the mean ε₁ rises through zero and ε₂, with the free electrons' part, is 1.4.", "The mean ε₂ of the transitions between bands is already over 1 at 0.3 eV, the lowest energy that is looked at, so no onset is given. A clear window, in which it stays under 1 just above the plasmon, is looked for only where the plasmon lies under 5 eV.", "The absorption of a small sphere of it in water has no strong, clear peak between 0.5 and 5 eV, but rises to 155 μm² per μm³ by 5 eV. The sphere's plasmon needs ε₁ near −3.5 and a small ε₂."]}, "run_times": {"this_property": ["r²SCAN single point with independent-particle optics (16 atoms, 256 k-points, 183 bands, k·p interpolation between the k-points): 5.6 min on 4 vCPUs (Intel Xeon)."]}}